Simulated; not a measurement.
{"formula": "Cr", "space_group": "Im-3m", "property": "relaxed structure and ground state", "method": {"name": "vdW-DF-cx", "program": "VASP 6.6.1", "in_general": "The crystal is relaxed with density functional theory in VASP, a plane-wave PAW code, using vdW-DF-cx, a nonlocal van der Waals functional, with spin. DFT starts from a learned potential's guess (PET-MAD or PET-OMat) where that lies near the starting structure, and from the starting structure too where the guess goes far. A few collinear magnetic orders are tried wherever a moment survives, and the relaxation keeps the starting symmetry unless such an order lowers it. All this is at 0 K, for perfectly ordered crystals, without zero-point energy, spin–orbit coupling or a Hubbard U. VASP gives the energies, forces and stresses, and our own optimiser moves the atoms and the cell, with the stress corrected for the finite cutoff.", "caveats": ["This functional's exchange is a GGA's, which makes a magnetic insulator's gap far too narrow, or closes it. In our test rev-vdW-DF2 gave NiCl₂ 1.0 eV, where HSE06 gave 4.2."]}, "notes": ["This functional's exchange is a GGA's, which makes a magnetic insulator's gap far too narrow, or closes it. In our test rev-vdW-DF2 gave NiCl₂ 1.0 eV, where HSE06 gave 4.2."], "structure": {"cell": {"a": 2.826}, "sites": [["Cr", "2a", 0, 0, 0]], "relaxed_in": "vdW-DF-cx", "starting_structure": "a measured one from the Crystallography Open Database", "before_relaxation": {"space_group": "Im-3m", "cell": {"a": 2.884}, "sites": [["Cr", "2a", 0, 0, 0]]}}, "values": {"volume_Å3_per_atom": 11.29, "density_g_per_cm3": 7.65, "formation_energy_eV_per_atom": 0.0, "band_gap_eV": 0.0, "magnetic_order": "antiferromagnetic", "net_spin_moment_μB_per_formula_unit": 0.0, "largest_atomic_spin_moment_μB": 0.7}, "measured": ["Measured at an unlisted temperature: a = 2.884 Å (National Bureau of Standards (U.S.), Circular 539, 5, 1955; COD 5000220). The relaxed volume is 5.9% smaller."], "notes_on_the_results": {"notes": ["Relaxed Cr: space group Im-3m, 1 atom in the primitive cell, 11.29 Å³ per atom, 7.65 g/cm³", "Neighbours: Cr has 14 Cr (8 at 2.45 and 6 at 2.83 Å).", "Formation energy: 0.000 eV per atom, from antiferromagnetic bcc Cr (space group Im-3m).", "Magnetism: undecided, since the lowest states are too close to rank with confidence. The results here are for one of them, which is antiferromagnetic, with no net moment. Spins are opposed in all of the Cr–Cr pairs at 2.45 Å and in none at 2.83 Å. The spins form alternating (100) layers, 1.4 Å apart. The moments within atomic spheres, whose radii are about 0.4 of each atom's shortest bond and so grow with it, are Cr ±0.70 μB. DFT often gives a metal weak moments that the real one lacks, so these may not be real.", "This is the lowest state found from ten collinear starts. On the structure relaxed from parallel spins, rougher runs with fewer k-points give the states these energies in meV per Cr, by the share of Cr–Cr pairs that are opposed: this order (all at 2.44 Å), −0.5; no moments, 0. With each relaxed and with the full k-points, this state lies 4.3 meV per Cr below the state without moments.", "Band gap (vdW-DF-cx): none, so it is a metal. The density of states at the Fermi level, averaged over about 0.1 eV, is 0.43 per eV per atom."]}, "run_times": {"this_calculation": ["VASP, vdW-DF-cx single point, 12 runs (light settings): from 8 s (1 atom, 16×16×16 k-mesh) to 83 s (4 atoms, 1,024 k-points, spin-polarised) on 16 vCPUs, summing to 5.7 min.", "The learned potential PET-OMat, finite-difference Hessian to precondition DFT's relaxation, 6 runs: from 9 s (1 atom) to 11 s (2 atoms) on 4 vCPUs (AMD EPYC), summing to 61 s.", "VASP, vdW-DF-cx relaxation, 6 runs: from 24 s (1 atom, 16×16×16 k-mesh, 3 steps) to 2.9 min (2 atoms, 2,048 k-points, spin-polarised, 6 steps) on 16 vCPUs, summing to 8.6 min.", "VASP, vdW-DF-cx single point with band energies (2 atoms, 5,324 k-points, bands at 176 k-points, spin-polarised): 42 s on 16 vCPUs (AMD EPYC).", "Together these used 4.1 vCPU-hours."]}}